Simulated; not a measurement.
{"formula": "Bi2ZnNiO6", "space_group": "P2_1/c", "property": "magnetic ground state among collinear orders", "method": {"name": "r²SCAN+U (U = 2.4 eV on Ni)", "program": "dft", "known_error": "On oxides and halides with a U in our tests, it told rightly whether a magnet has a net moment or is an antiferromagnet in 158 of 184, missed measured ordered moments by 0.3 μB on average, and gave an order to 10 of 11 that really have none. Its competing phases and elements may have used one too. Put on one zero, their energies agreed within 0.13 meV per atom in nine of ten, but about one magnetic run in fifty ended in another state."}, "notes": ["The moments are spins alone, and a site's is that within a sphere whose radius is about 0.4 of its atom's shortest bond.", "A label such as O1 counts that element's sites, in the structure's order.", "The values with spin–orbit coupling rest on a further run, with no atom moved and the spins started along c. All the others leave it out."], "caution": "Some of these results are doubtful; see the notes after them.", "structure": {"cell": {"a": 5.349, "b": 5.682, "c": 9.408, "beta": 123.74}, "sites": [["Bi", "4e", 0.2178, 0.058, 0.7335], ["Zn", "2a", 0, 0, 0], ["Ni", "2d", 0.5, 0, 0.5], ["O", "4e", 0.1287, 0.1788, 0.4543], ["O", "4e", 0.2339, 0.6965, 0.4198], ["O", "4e", 0.3898, 0.0646, 0.257]], "relaxed_in": "r²SCAN+U (U = 2.4 eV on Ni)", "starting_structure": "a calculated one from the Open Quantum Materials Database"}, "values": {"magnetic_order": "antiferromagnetic", "kind_of_order_is_decided_in_this_method": true, "net_moment_μB_per_formula_unit": 0.0, "site_moments_μB": {"Bi": [0.05, -0.05], "Ni": [1.66, -1.66], "O1": [0.11, -0.11], "O2": [0.03, -0.03]}, "with_spin_orbit": {"sizes_of_spin_moments_μB": {"Ni": 1.66}}, "without_it_on_the_same_k_points": {"sizes_of_spin_moments_μB": {"Ni": 1.66}}, "list_of_orders": [{"order": "the ground state's order (spins opposed in none of the Ni–Ni pairs at 5.35 Å, all at 5.49 Å and none at 5.67 Å)", "energy_meV_per_magnetic_atom": -29}, {"order": "spins opposed in all of the Ni–Ni pairs at 5.35 Å, all at 5.49 Å and none at 5.67 Å", "energy_meV_per_magnetic_atom": -10.0}, {"order": "spins opposed in all of the Ni–Ni pairs at 5.35 Å, half at 5.49 Å and none at 5.67 Å", "energy_meV_per_magnetic_atom": -7.4}, {"order": "spins opposed in none of the Ni–Ni pairs at 5.35 Å, half at 5.49 Å and none at 5.67 Å", "energy_meV_per_magnetic_atom": -6.8}, {"order": "parallel spins", "energy_meV_per_magnetic_atom": 0}]}, "ground_state": {"method": "r²SCAN+U", "program": "dft", "energy_above_hull_meV_per_atom": 89}, "notes_on_the_results": {"notes": ["By their coarse meshes of k-points, the list's energies can be several meV off.", "Spins are parallel out to 5.35 Å, and opposed in all of the Ni–Ni pairs at 5.50 Å and in all at 5.56 Å. The spins form alternating (001) layers, 3.9 Å apart.", "This is the lowest state found from nine collinear starts. The list's distances and energies, per Ni, are from rougher runs with fewer k-points, on the structure relaxed from parallel spins. With the two compared states relaxed and with the full k-points, this state lies 31 meV per Ni below parallel spins. The list leaves out further states, from −5.2 up.", "The electrons with a U may settle in several states, and this is the lowest that a search found in this cell.", "The crystal comes out as a metal with its U, which suits insulators: a U favours moments, and an order of charges or orbitals that would open a gap can be missed."]}}